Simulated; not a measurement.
{"material": "amorphous SiO₂/largely crystalline HfO₂ with an oxide layer of 75% Ti and 25% Dy", "family": "dipole layers between amorphous silica and largely crystalline hafnia", "design": {"dopant": "Dy", "codopant": "Ti", "share": 75}, "added_cations_1e14_per_cm2": {"Dy": 1.81, "Ti": 5.44}, "method": "Learned potentials made this structure. NEP89 quenched the two films, and PET-MAD relaxed them, and then, with every mass set to 25 u, melted the middle of the stack at 5000 K, held it at 3200 K for 4.5 ps, cooled it to 1400 K in 9 ps and then to 100 K, and relaxed it. r²SCAN in our DFT code at 500 eV (PAW, Γ point, dipole correction) then relaxed it for up to 12 steps, towards 0.12 eV/Å. Atoms tagged 0 stayed where the potentials put them, and those tagged 2 moved as one body. The undoped stacks' and crystalline oxides' values were calculated beforehand in our DFT code, with the same PAW files. A threshold shift is the vacuum step of a blank, which is the same stack with a layer of HfO₂, less this stack's. The learned potential is poor for open 4f shells, so it melted Y in place of Dy, and only the DFT relaxation tells the two apart. There Dy is trivalent, with its 4f electrons held in the core, so their levels are left out of the gap.", "check_against_measurements": "This method missed its check: for six elements, differences between mean shifts were 0.32 V off, where 0.25 was allowed and predicting no change gives 0.44. That supports a large change's direction, and not its size. The other quantities are unchecked. Measured with Dy alone, in other stacks: about −0.25 V from a 1 nm cap, of which an unknown share reached the interface (Van Elshocht et al., Journal of Vacuum Science and Technology B 27, 209, 2009). Measured with Ti alone, in other stacks: about +0.25 V for 1 nm of its oxide (Maeng et al., Applied Physics Letters 96, 082905, 2010).", "limits": "There is no silicon channel, gate metal or fixed charge, and the layer was put at the interface by hand. The potentials have no explicit long-range electrostatics. PET-MAD's energies favour large dipoles more than r²SCAN's do, so it probably exaggerates differences between layers. The slab's free faces can set its gap. The melt's height is fixed by an assumed volume for each oxide, which the added thickness mostly repeats.", "note": "This is one small glass. Its step scatters from glass to glass by 0.6 to 1.2 V, depending on the layer, so only the mean of many is a prediction. A state's shares are as our DFT code divides it among the atoms, and another division would give other shares.", "caution": "Some of these results are doubtful; see the notes after them.", "zero_of_the_shifts": "The blank only adds HfO₂ to HfO₂, which should shift nothing, yet its vacuum step lies 0.26 ± 0.05 V from that of the stack with no layer, for an unknown cause. So the zero of these shifts is unsure by about that much, and those from the blank were mostly more negative than the measured ones. This layer's mean shift is negative from the blank and positive from the stack with no layer, so the calculation doesn't show which way it moves a threshold.", "threshold_shift_of_all_cells_V": {"mean": -0.011, "standard_error": 0.064, "cells": 127, "mean_from_the_stack_with_no_layer": 0.257}, "r2SCAN": {"vacuum_step_hafnia_less_silica_eV": -1.914, "slab_gap_eV": 3.036, "highest_filled_state_shares": {"O": 0.95, "Si": 0.04, "Hf": 0.0, "Dy": 0.01, "Ti": 0.0}, "lowest_empty_state_shares": {"O": 0.2, "Si": 0.0, "Hf": 0.05, "Dy": 0.0, "Ti": 0.76}, "threshold_shift_V": 0.355, "largest_force_left_eV_per_angstrom": 0.358, "dopants": {"Dy": {"effective_coordination_number": 5.55, "oxygen_bond_angstrom": 2.238, "share_of_its_oxygens_on_Si": 0.33, "share_of_its_oxygens_on_Hf": 0.58}, "Ti": {"effective_coordination_number": 4.29, "oxygen_bond_angstrom": 1.875, "share_of_its_oxygens_on_Si": 0.26, "share_of_its_oxygens_on_Hf": 0.61}}, "Si_O_Si_bridges": 43, "oxygens_on_one_Si": 10, "O_O_bonds": 0}, "structure_from_the_learned_potentials": {"cell_angstrom": [10.5, 10.5, 29.0], "elements": "O O Si O O O O Si Si O O Si O O O Si O O Si Si Si O O Si O O O Si O O Si Si O O O O O Si Si O O O Si Si O O Si O O Si O O O O O O O O O Si O Si Si O O O O Si Si O O Si O Hf O Hf O Hf Hf O O Hf Hf O O O O Hf O O O O O O O Hf O Hf O Hf O Hf O O Hf O O Hf O O O Hf O Hf O O O O O Hf O O O Hf O O O O Hf Hf O Hf Hf Hf O O O Hf O O O O O Hf O Dy O O O O O O Ti O O O Ti Dy Ti O Ti O O O Ti Ti O", "tags": "01110100010100111001001000001100110001001010111011101010000110101111011111221112112122221122211211111212211122222222111112111212122112122221122211111111111111111111111", "positions_angstrom": [[2.293, 9.936, 7.231], [6.555, 0.253, 10.776], [3.836, 6.407, 11.619], [2.838, 5.457, 10.752], [10.026, 10.475, 7.436], [7.866, 6.736, 10.225], [7.614, 9.796, 6.128], [3.198, 8.731, 6.637], [0.568, 2.601, 8.704], [5.81, 2.6, 12.554], [9.346, 1.275, 5.339], [3.299, 1.232, 10.777], [1.461, 1.271, 8.712], [9.196, 4.045, 5.471], [6.712, 4.94, 13.228], [6.426, 6.028, 9.882], [8.067, 2.863, 11.801], [6.15, 9.936, 8.283], [1.002, 10.329, 8.131], [6.724, 3.848, 12.053], [3.392, 6.002, 7.513], [3.493, 7.612, 7.79], [9.618, 7.249, 12.177], [0.441, 7.893, 5.836], [5.853, 1.203, 6.321], [0.282, 7.858, 7.478], [1.754, 5.787, 7.58], [6.083, 5.442, 6.778], [6.454, 4.524, 10.575], [4.109, 0.44, 9.623], [0.398, 6.431, 8.288], [9.341, 2.633, 6.26], [4.112, 5.4, 12.947], [3.508, 2.846, 10.479], [2.081, 8.043, 5.565], [0.166, 2.857, 7.162], [4.703, 9.292, 6.155], [2.962, 4.181, 9.747], [6.062, 10.117, 6.667], [10.09, 9.16, 5.255], [0.947, 7.622, 14.21], [6.029, 2.026, 8.782], [10.359, 8.288, 13.177], [9.2, 10.286, 6.031], [0.82, 9.539, 9.567], [1.481, 3.828, 9.231], [0.631, 10.242, 11.044], [9.614, 5.577, 7.693], [10.493, 2.975, 12.575], [3.256, 4.374, 14.007], [9.881, 2.626, 9.832], [6.267, 6.156, 8.222], [0.898, 9.21, 12.299], [4.55, 5.86, 6.312], [1.776, 0.886, 11.155], [10.116, 6.56, 5.325], [7.469, 5.895, 6.005], [5.995, 3.833, 6.782], [8.076, 2.392, 7.24], [5.749, 0.523, 9.438], [4.64, 4.48, 18.095], [9.087, 5.544, 6.116], [9.58, 3.292, 11.282], [3.85, 4.76, 8.483], [9.658, 0.296, 11.303], [9.124, 9.092, 13.866], [5.171, 6.715, 10.707], [9.351, 6.428, 10.833], [6.465, 2.39, 7.264], [9.431, 4.873, 11.159], [0.118, 6.693, 9.833], [4.563, 1.815, 13.235], [6.521, 4.668, 19.916], [10.015, 3.385, 18.517], [4.715, 0.533, 21.735], [8.207, 1.795, 23.314], [3.356, 2.847, 13.504], [10.138, 8.858, 18.058], [4.734, 5.997, 19.502], [6.453, 2.946, 23.743], [3.231, 1.889, 19.557], [5.559, 5.92, 14.653], [9.954, 4.38, 22.212], [3.005, 4.58, 19.994], [4.715, 5.783, 21.73], [9.96, 0.504, 23.688], [1.204, 0.538, 21.731], [4.709, 7.042, 23.311], [8.202, 9.893, 18.394], [2.946, 9.906, 20.123], [9.963, 8.196, 23.741], [8.211, 8.511, 21.928], [4.712, 8.51, 21.923], [6.172, 1.9, 19.562], [8.501, 4.977, 17.942], [4.708, 1.795, 23.314], [1.217, 4.566, 17.969], [6.343, 8.925, 18.214], [3.985, 7.423, 14.795], [3.042, 8.654, 18.484], [6.62, 4.978, 16.272], [1.205, 1.795, 23.313], [5.869, 2.189, 16.871], [1.204, 3.262, 21.922], [1.207, 7.046, 23.308], [8.828, 7.735, 16.93], [9.931, 1.914, 19.95], [8.377, 6.004, 16.002], [6.464, 0.504, 23.686], [4.707, 3.257, 21.919], [2.957, 5.753, 23.673], [9.96, 9.632, 22.215], [8.203, 5.788, 21.731], [2.956, 4.376, 22.209], [8.205, 3.261, 21.924], [1.199, 5.786, 21.728], [6.649, 7.2, 19.374], [3.128, 7.208, 19.881], [7.139, 7.078, 14.914], [2.864, 3.394, 18.2], [10.037, 10.18, 16.378], [2.958, 8.193, 23.739], [6.293, 9.916, 20.074], [6.599, 3.726, 17.932], [6.499, 9.824, 16.358], [6.458, 5.753, 23.687], [9.744, 7.308, 19.481], [6.458, 8.194, 23.745], [8.105, 0.942, 19.611], [6.463, 9.628, 22.217], [8.215, 0.537, 21.733], [1.249, 0.781, 19.636], [8.264, 6.07, 19.681], [6.456, 4.38, 22.214], [9.903, 4.629, 20.101], [9.955, 2.947, 23.741], [2.958, 0.503, 23.682], [8.209, 7.043, 23.315], [2.956, 2.944, 23.739], [3.229, 7.748, 12.254], [10.261, 9.877, 19.933], [1.21, 8.512, 21.917], [9.954, 5.754, 23.683], [2.961, 9.628, 22.214], [4.645, 10.236, 18.123], [1.209, 6.128, 19.531], [2.389, 9.945, 15.095], [8.246, 2.422, 18.146], [1.578, 10.162, 17.918], [1.356, 7.695, 17.946], [1.699, 4.708, 14.139], [9.568, 4.638, 15.121], [0.292, 3.554, 14.311], [4.052, 0.775, 12.143], [5.042, 0.966, 14.503], [1.081, 2.132, 18.086], [4.753, 0.799, 19.795], [7.9, 0.593, 12.355], [5.071, 0.777, 16.309], [4.136, 4.592, 15.32], [2.677, 8.306, 14.008], [4.698, 7.586, 17.947], [3.236, 1.614, 16.674], [0.782, 2.101, 15.281], [1.633, 0.695, 16.177], [8.436, 9.885, 15.47], [8.031, 0.792, 14.595]]}, "structure_after_r2SCAN": {"cell_angstrom": [10.5, 10.5, 29.0], "elements": "O O Si O O O O Si Si O O Si O O O Si O O Si Si Si O O Si O O O Si O O Si Si O O O O O Si Si O O O Si Si O O Si O O Si O O O O O O O O O Si O Si Si O O O O Si Si O O Si O Hf O Hf O Hf Hf O O Hf Hf O O O O Hf O O O O O O O Hf O Hf O Hf O Hf O O Hf O O Hf O O O Hf O Hf O O O O O Hf O O O Hf O O O O Hf Hf O Hf Hf Hf O O O Hf O O O O O Hf O Dy O O O O O O Ti O O O Ti Dy Ti O Ti O O O Ti Ti O", "tags": "01110100010100111001001000001100110001001010111011101010000110101111011111221112112122221122211211111212211122222222111112111212122112122221122211111111111111111111111", "positions_angstrom": [[2.293, 9.936, 7.231], [6.613, 0.272, 10.766], [4.043, 6.266, 11.627], [2.983, 5.344, 10.832], [10.026, 10.475, 7.436], [7.994, 6.817, 10.21], [7.614, 9.796, 6.128], [3.198, 8.731, 6.637], [0.568, 2.601, 8.704], [5.771, 2.755, 11.978], [9.346, 1.275, 5.339], [3.323, 1.172, 10.713], [1.461, 1.271, 8.712], [9.196, 4.045, 5.471], [6.96, 4.856, 13.085], [6.596, 6.044, 9.826], [8.243, 2.771, 11.831], [6.15, 9.936, 8.283], [1.002, 10.329, 8.131], [6.947, 3.837, 11.848], [3.392, 6.002, 7.513], [3.493, 7.612, 7.79], [9.736, 7.157, 12.244], [0.441, 7.893, 5.836], [5.853, 1.203, 6.321], [0.282, 7.858, 7.478], [1.754, 5.787, 7.58], [6.083, 5.442, 6.778], [6.78, 4.521, 10.379], [4.142, 0.381, 9.577], [0.398, 6.431, 8.288], [9.341, 2.633, 6.26], [4.455, 5.316, 12.96], [3.5, 2.774, 10.405], [2.081, 8.043, 5.565], [0.166, 2.857, 7.162], [4.703, 9.292, 6.155], [2.978, 4.137, 9.736], [6.062, 10.117, 6.667], [10.09, 9.16, 5.255], [1.088, 7.608, 14.215], [6.029, 2.026, 8.782], [10.57, 8.259, 13.107], [9.2, 10.286, 6.031], [0.874, 9.478, 9.511], [1.462, 3.835, 9.272], [0.708, 10.162, 10.981], [9.614, 5.577, 7.693], [10.857, 2.94, 12.22], [3.628, 4.276, 13.976], [9.813, 2.596, 9.72], [6.267, 6.156, 8.222], [1.069, 9.059, 12.13], [4.55, 5.86, 6.312], [1.822, 0.817, 11.124], [10.116, 6.56, 5.325], [7.469, 5.895, 6.005], [5.995, 3.833, 6.782], [8.076, 2.392, 7.24], [5.782, 0.524, 9.435], [5.687, 4.333, 17.65], [9.087, 5.544, 6.116], [9.679, 3.258, 11.182], [3.85, 4.76, 8.483], [9.744, 0.209, 11.257], [9.411, 9.203, 13.758], [5.344, 6.622, 10.721], [9.442, 6.409, 10.848], [6.465, 2.39, 7.264], [9.455, 4.84, 11.124], [0.204, 6.672, 9.85], [4.92, 1.774, 12.92], [7.621, 4.597, 19.308], [11.032, 3.338, 17.813], [5.774, 0.491, 21.031], [9.266, 1.753, 22.61], [3.805, 2.732, 13.595], [11.103, 8.77, 17.517], [5.751, 5.938, 18.891], [7.512, 2.904, 23.039], [4.319, 1.843, 18.785], [6.002, 5.89, 14.569], [11.012, 4.338, 21.508], [3.971, 4.566, 19.324], [5.773, 5.74, 21.025], [11.018, 0.462, 22.984], [2.262, 0.496, 21.026], [5.768, 7.0, 22.607], [9.195, 10.008, 17.514], [4.004, 9.858, 19.426], [11.021, 8.153, 23.037], [9.269, 8.469, 21.224], [5.77, 8.467, 21.218], [7.24, 1.85, 18.913], [9.427, 4.88, 17.284], [5.766, 1.753, 22.61], [2.203, 4.504, 17.243], [7.44, 8.76, 17.549], [4.314, 7.304, 14.785], [4.073, 8.577, 17.753], [7.325, 4.936, 15.874], [2.263, 1.753, 22.609], [6.709, 2.152, 16.31], [2.262, 3.22, 21.217], [2.265, 7.004, 22.604], [9.273, 7.592, 16.822], [10.992, 1.896, 19.263], [8.953, 6.027, 15.477], [7.522, 0.462, 22.982], [5.765, 3.214, 21.215], [4.015, 5.711, 22.969], [11.018, 9.59, 21.51], [9.261, 5.746, 21.026], [4.014, 4.334, 21.505], [9.263, 3.219, 21.219], [2.257, 5.744, 21.024], [7.572, 7.141, 18.914], [4.15, 7.186, 19.164], [7.53, 7.077, 14.583], [3.907, 3.388, 17.298], [11.068, 10.135, 15.85], [4.016, 8.151, 23.035], [7.442, 9.848, 19.351], [7.611, 3.574, 17.453], [7.368, 9.85, 15.723], [7.516, 5.711, 22.983], [10.834, 7.281, 18.941], [7.516, 8.152, 23.04], [9.166, 0.89, 18.933], [7.521, 9.586, 21.513], [9.274, 0.495, 21.028], [2.331, 0.778, 18.968], [9.279, 6.082, 18.958], [7.514, 4.338, 21.509], [10.925, 4.602, 19.377], [11.013, 2.904, 23.037], [4.016, 0.461, 22.977], [9.267, 7.0, 22.611], [4.014, 2.902, 23.035], [3.415, 7.603, 12.252], [11.181, 9.887, 19.24], [2.268, 8.47, 21.213], [11.012, 5.712, 22.979], [4.019, 9.586, 21.51], [5.646, 10.136, 17.48], [2.253, 6.037, 18.835], [3.03, 9.874, 14.582], [9.289, 2.319, 17.444], [2.553, 10.085, 17.348], [2.319, 7.652, 17.248], [2.085, 4.655, 13.899], [9.96, 4.561, 14.581], [0.7, 3.454, 13.933], [4.095, 0.728, 12.07], [5.948, 0.947, 13.863], [2.124, 2.07, 17.413], [5.762, 0.747, 19.09], [8.011, 0.477, 12.352], [5.902, 0.754, 15.744], [4.404, 4.487, 15.392], [2.96, 8.113, 13.972], [5.764, 7.474, 17.241], [4.139, 1.49, 16.018], [1.324, 2.091, 14.96], [2.297, 0.654, 15.679], [9.22, 10.313, 15.27], [8.914, 1.216, 14.373]]}, "notes_on_the_results": {"known_limit": "Where our DFT code holds a lanthanide's 4f shell in the core, it uses pslibrary's PAW files with an added f projector. That projector was set by agreement with VASP, so a repeat in VASP isn't wholly independent. "}, "run_times": ["melt and quench of 2 cells with the learned potential PET-MAD, 64 runs (167 atoms): 2,048 to 5,146 s each on 4 vCPUs (AMD EPYC, Intel Xeon).", "r²SCAN relaxation in our DFT code, 127 runs (167 atoms): 100 to 1,174 s each on 16 vCPUs (AMD EPYC, Intel Xeon).", "HSE06 single point in our DFT code, 4 runs (167 atoms): 507 to 1,115 s each on 16 vCPUs (AMD EPYC, Intel Xeon)."]}